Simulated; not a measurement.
{"formula": "C14H24N6Rb2", "space_group": "P-1", "property": "refractive index and optical absorption", "method": {"name": "r²SCAN+rVV10 by independent particles, moved to HSE06's gap, without excitons, local fields, phonons or spin–orbit coupling", "program": "dft", "known_error": "In our tests on 54 crystals with direct gaps over 1.2 eV, it missed the refractive index measured below the gap by 3% on average, while Abbe numbers were about a quarter too high, and absorption near the edge was often only half the measured."}, "notes": ["Local fields would lower the index and the absorption most for light polarised perpendicular to its layers. In our tests on four layered semiconductors, that index less the one within the layers was 0.2 to 0.6 too high, so a large birefringence may be half the real one, and a small one many times too small or of the wrong sign.", "The onsets share the error of HSE06's gap. In our tests on 150 semiconductors to which it gave 1 to 4 eV, HSE06 missed the measured gap by 0.3 eV on average, and was up to about 1 eV too narrow in ionic ones.", "Coordinates of k are in the reciprocal axes of the conventional cell."], "caution": "Some of these results are doubtful; see the notes after them.", "values": {"refractive_index_at_long_wavelengths": 1.92, "electronic_permittivity": 3.77, "refractive_index_at_589_nm": 1.93, "refractive_index_at_589_nm_by_polarisation": {"at 28° from b": 1.64, "at 13° from a": 1.8, "at 24° from c": 2.36}, "birefringence_at_long_wavelengths": 0.673, "birefringence_at_589_nm": 0.728, "abbe_number": null, "onset_of_direct_absorption_at_1_per_μm_eV": 1.37, "onset_above_band_gap_eV": 0.01, "onset_of_direct_absorption_at_10_per_μm_eV": 2.84, "direct_absorption_at_589_nm_per_μm": 1.8, "efficiency_of_an_ideal_solar_cell_0.5_μm_thick_by_direct_absorption_percent": 23.0}, "structure": {"cell": {"a": 6.09, "b": 7.524, "c": 9.383, "alpha": 97.3, "beta": 98.8, "gamma": 104.29}, "sites": [["Rb", "2i", 0.0435, 0.2368, 0.0239], ["C", "2i", 0.1657, 0.5042, 0.7341], ["C", "2i", 0.1897, 0.9862, 0.3473], ["C", "2i", 0.2515, 0.4164, 0.6242], ["C", "2i", 0.3951, 0.1124, 0.3034], ["C", "2i", 0.4406, 0.5975, 0.1852], ["C", "2i", 0.4556, 0.4863, 0.9253], ["C", "2i", 0.4624, 0.3705, 0.6694], ["N", "2i", 0.0323, -0.002, 0.7298], ["N", "2i", 0.2546, 0.544, 0.8768], ["N", "2i", 0.4112, 0.0558, 0.1503], ["H", "2i", 0.0077, 0.5463, 0.7024], ["H", "2i", 0.0639, 0.8803, 0.6813], ["H", "2i", 0.1603, 0.105, 0.7129], ["H", "2i", 0.1693, 0.3962, 0.5105], ["H", "2i", 0.2082, 0.018, 0.4668], ["H", "2i", 0.1926, 0.8409, 0.3212], ["H", "2i", 0.2786, 0.6296, 0.1509], ["H", "2i", 0.3813, 0.2559, 0.3169], ["H", "2i", 0.4709, 0.9404, 0.1432], ["H", "2i", 0.4485, 0.8848, 0.6191], ["H", "2i", 0.4516, 0.6858, 0.4115], ["H", "2i", 0.4661, 0.8418, 0.8771]], "relaxed_in": "r²SCAN+rVV10", "starting_structure": "a measured one from the Crystallography Open Database"}, "ground_state": {"method": "r²SCAN+rVV10", "program": "dft", "energy_above_hull_meV_per_atom": 134, "magnetic_order": "none"}, "notes_on_the_results": {"notes": ["Every transition is moved up by 0.59 eV, which makes the least direct gap 1.37 eV, as in HSE06. That is also its band gap, to within 0.02 eV.", "The transition across r²SCAN+rVV10's least direct gap, at the zone-boundary point k = (0, 0, 0.5), is weak: its Kane energy 2|p|²/m is 0.21 eV, as a mean over polarisations. The first transition at that point whose mean Kane energy is 1 eV or more lies 1.50 eV higher.", "Some polarisation reaches 1 per μm at 1.37 eV, and at 1.55 eV all of them do, a spread of 0.18 eV. The first polarisation lies at 33° from c and the last nearly perpendicular to the ac plane, 89° apart.", "Up to 8 eV, the mean ε₂, smoothed, has 6 peaks, of which the lowest in energy and the most prominent are 2.1 at 1.5 eV, 5.7 at 3.0 eV, 2.0 at 4.9 eV and 2.7 at 6.0 eV.", "Light of 589 nm lies above the direct gap, so the index there is the real part of a complex one, which we haven't tested and which can change fast with the wavelength. The mean index rises by 0.2624 from 656 to 486 nm, for an Abbe number of 3.6, which doesn't count, since the crystal absorbs at or near those wavelengths.", "The mean indices, the absorption, its onsets and the efficiency are from n and k averaged over the three principal polarisations, whose permittivities are the eigenvalues of the complex tensor. The electronic permittivity is the mean of those eigenvalues in the static limit, and so needn't be the mean index squared. At 589 nm the three polarisations have indices of 1.64, 1.80 and 2.36, and coefficients 4πk/λ of 0.64, 1.4 and 3.5 per μm. The onsets that are given for single polarisations are for linear ones, which needn't be these. Where the polarisations differ much, a real film or powder can be far from their mean, depending on its grains' size and orientation.", "Sunlight (AM1.5G) offers 34.3 mA/cm² above the band gap of 1.36 eV, of which a film 500 nm thick on a mirror, with no reflection at its front, absorbs 23.7. With only the radiative loss of a perfect absorber with that gap, a film's efficiency would be 23.0%.", "The remaining notes are on the crystal's structure and ground state.", "Its volume ends 5% smaller than in the measured structure from which it began. The calculation leaves out thermal and zero-point expansion.", "At its size, the gap in r²SCAN+rVV10 is typically 20 to 40% too narrow, by our tests, and can be under half the real one."]}, "run_times": {"this_property": ["HSE06 single point with band energies (46 atoms, 48 k-points, bands at 1 k-point): 33 s on 32 vCPUs (AMD EPYC).", "r²SCAN+rVV10 single point with independent-particle optics, 2 runs (46 atoms, 96 k-points): 34 s (1 k-point for the optics, 55 empty bands) and 16 min (104 empty bands) on 16 vCPUs (AMD EPYC).", "Together these used 4.8 vCPU-hours."]}}